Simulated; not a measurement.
{"formula": "NaCoH2BP2O9", "space_group": "P2_1/c", "property": "band gap", "method": {"name": "HSE06, without phonons or spin–orbit coupling", "program": "dft", "known_error": "In our tests on 44 magnetic insulators of 3d metals, HSE06 missed the measured gap, mostly an edge of absorption, by 0.7 eV on average, and was usually too wide."}, "notes": ["Excitations within a partly filled d shell can absorb light far below this gap.", "Coordinates of k are in the reciprocal axes of the conventional cell.", "The remaining notes are on the crystal's structure and ground state.", "r²SCAN+U can choose the wrong magnetic order, or give one to a crystal that really has none."], "caution": "The crystal's structure or ground state is in some doubt; see the notes after the results.", "structure": {"cell": {"a": 6.52, "b": 11.348, "c": 9.622, "beta": 107.44}, "sites": [["Na", "4e", 0.0722, 0.187, 0.0527], ["Co", "4e", 0.3815, 0.0758, 0.5992], ["H", "4e", 0.2597, 0.6718, 0.709], ["H", "4e", 0.423, 0.6391, 0.2271], ["B", "4e", 0.2681, 0.5468, 0.3488], ["P", "4e", 0.077, 0.5627, 0.8166], ["P", "4e", 0.4684, 0.1733, 0.9332], ["O", "4e", 0.0324, 0.5481, 0.2748], ["O", "4e", 0.0702, 0.1143, 0.605], ["O", "4e", 0.1046, 0.6557, 0.7014], ["O", "4e", 0.301, 0.5301, 0.9123], ["O", "4e", 0.3065, 0.6441, 0.4541], ["O", "4e", 0.3177, 0.066, 0.9285], ["O", "4e", 0.3642, 0.2248, 0.4835], ["O", "4e", 0.3951, 0.5579, 0.2486], ["O", "4e", 0.4926, 0.6934, 0.7137]], "relaxed_in": "r²SCAN+U (U = 2.3 eV on Co)", "starting_structure": "a calculated one from the Materials Project"}, "values": {"band_gap_eV": 4.94, "gap_type": "direct", "valence_top_at": "zone-boundary point k = (0.5, 0, 0)", "conduction_bottom_at": "zone-boundary point k = (0.5, 0, 0)", "least_direct_gap_eV": 4.94, "sizes_of_the_largest_moments_within_atomic_spheres_μB": {"Co": 2.63}}, "ground_state": {"method": "r²SCAN+U", "program": "dft", "energy_above_hull_meV_per_atom": 0, "band_gap_eV": 3.81, "magnetic_order": "ferromagnetic", "kind_of_order_is_decided_in_this_method": false}, "notes_on_the_results": {"notes": ["Both edges belong to the minority spin.", "The conduction bands are as low at Γ, to within 0.01 eV.", "The remaining notes are on the crystal's structure and ground state.", "The magnetic order is undecided, since the lowest states are too close to rank with confidence."]}, "run_times": {"this_property": ["HSE06 single point with band energies (64 atoms, 12 k-points, bands at 6 k-points, spin-polarised): 80 s on 32 vCPUs (AMD EPYC)."]}}